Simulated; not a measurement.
{"material": "amorphous Al₆₀Hf₂₆Ti₁₄ oxide", "family": "amorphous high-κ oxides", "design": {"base": "Al", "second": "Ti", "second_percent": 14, "third": "Hf", "third_percent": 26, "fourth": null, "fourth_percent": 0, "nitrogen": 0}, "nominal_atomic_percent": {"Al": 22.22, "Hf": 9.63, "O": 62.96, "Ti": 5.19}, "method": "One cell of this glass, which learned potentials quenched from the melt and DFT then relaxed. One cell's values scatter about the glass's. Springs kept the hot anions from pairing. So fast a quench leaves more disorder than a real glass has, and the composition may really crystallise or unmix. VASP then calculated the cells in r²SCAN+rVV10 at one k-point, without spin. A cell counts as relaxed if no force is over 0.15 eV/Å. A learned potential proposes how the ions follow a strain or a field, and directions in which it slides are pinned. That can leave one cell's modulus a fifth too high. The moduli are Voigt's averages, an upper bound. Neighbours are counted within 1.32 times the cation's usual distance to its three nearest anions, and their means are over the cations. The mean bond length averages each kind of bond's median. The formation energy is from the elements' crystals and molecules, whose runs had their own cutoff and k-meshes, with no correction. The electrons' responses are plain r²SCAN's. The spectrum is of independent electrons on a finer mesh, with the empty bands raised by HSE06's shift. Tauc's line is fitted where α is 30,000 to 200,000 per cm, and no gap is given where it ends well below the cells' lowest transitions. The index is at 633 nm, from ε∞ in a finite field, with that spectrum's dispersion.", "check_against_measurements": {"summary": "Against measurements on dense films and bulk glasses of oxides and oxynitrides, this method's mean error, and its root-mean-square error in a change, were: density 1% low and 5% (45 cases); Young's modulus 18% low and 21% (29 cases); index 1% high and 3% (34 cases); dielectric constant κ 3% low and 37% (76 cases); Tauc gap 13% low and 23% (31 cases, and 1 with no value). Over amorphous materials of all sorts, they were 1% high and 2% for 50 bond lengths, and 1% high and 13% for 53 coordination numbers. No formation energy or thermal conductivity was compared.", "properties": {"density": {"bar": "met", "least_change_taken_as_resolved": "12%"}, "Young's modulus": {"bar": "missed, with an error in a change of 21% (23% among films), against a bar of 11% and 64% for predicting no change", "least_change_taken_as_resolved": "26%"}, "refractive index": {"bar": "missed, with an error in a change of 4.1% among films, against a bar of 3.5% and 19% for predicting no change", "least_change_taken_as_resolved": "7%"}, "dielectric constant κ": {"bar": "missed, with an error in a change of 37% (45% among films), against a bar of 15% and 90% for predicting no change", "least_change_taken_as_resolved": "57%"}, "Tauc gap": {"bar": "missed, with an error in a change of 23%, against a bar of 9% and 39% for predicting no change", "least_change_taken_as_resolved": "26%"}, "mean bond length": {"bar": "missed, with an error in a change of 2.7% among films, against a bar of 2% and 22% for predicting no change", "least_change_taken_as_resolved": "4%"}, "mean coordination number": {"bar": "missed, with an error in a change of 13% (15% among films), against a bar of 10% and 69% for predicting no change", "least_change_taken_as_resolved": "17%"}}}, "atoms_in_the_cell": {"Al": 22, "Hf": 9, "O": 61, "Ti": 5}, "density_g_per_cm3": 5.113, "youngs_modulus_gpa": 127.232, "mean_coordination": 5.083, "mean_bond_length_angstrom": 1.906, "formation_energy_ev_per_atom": -3.383, "static_dielectric_constant": 12.347, "refractive_index": 1.887, "tauc_gap_ev": 4.636, "bulk_modulus_gpa": 103.709, "shear_modulus_gpa": 49.104, "electronic_dielectric_constant": 3.47, "hse06_gap_between_levels_at_gamma_ev": 4.55, "failures": [], "structure_from_the_learned_potential": {"cubic_cell_side_angstrom": 10.362, "positions_angstrom": {"Al": [[1.678, 8.572, 0.643], [0.897, 3.585, 0.244], [4.747, 5.759, 7.671], [0.996, 6.217, 8.49], [9.941, 6.86, 0.861], [3.353, 3.511, 2.36], [7.59, 9.671, 2.876], [1.469, 0.422, 9.48], [0.757, 7.444, 3.763], [6.971, 6.942, 0.741], [9.345, 4.925, 4.698], [9.173, 8.233, 5.379], [5.906, 2.041, 2.436], [3.479, 8.491, 8.257], [8.979, 0.85, 6.031], [6.67, 7.134, 3.582], [7.334, 4.296, 2.477], [7.811, 3.354, 7.019], [6.063, 0.893, 5.222], [2.874, 0.612, 2.196], [2.825, 1.623, 5.038], [7.225, 6.051, 6.453]], "Hf": [[5.952, 3.578, 9.876], [5.958, 0.019, 9.742], [2.196, 4.957, 5.395], [5.332, 3.916, 5.226], [0.866, 2.753, 7.676], [3.651, 8.586, 4.777], [3.545, 5.827, 0.082], [0.129, 2.575, 3.22], [9.302, 8.347, 8.608]], "O": [[6.557, 0.699, 3.417], [8.774, 3.922, 3.362], [2.014, 1.633, 3.432], [6.829, 2.528, 5.799], [4.528, 4.671, 9.03], [2.254, 6.812, 4.428], [9.455, 6.154, 8.588], [0.572, 4.181, 4.454], [2.156, 2.824, 6.107], [9.611, 9.66, 6.685], [6.882, 3.032, 1.266], [4.664, 9.935, 0.815], [2.442, 9.294, 9.386], [7.228, 6.036, 2.273], [0.433, 8.841, 4.781], [2.518, 10.301, 5.355], [4.922, 7.526, 3.526], [8.594, 4.803, 6.273], [4.359, 4.395, 1.192], [1.26, 4.935, 7.227], [4.0, 5.2, 6.207], [0.542, 7.698, 2.058], [5.252, 7.174, 0.372], [10.07, 10.107, 9.652], [4.167, 1.889, 2.07], [9.341, 2.271, 7.014], [2.996, 7.517, 1.177], [4.986, 9.388, 8.192], [3.497, 4.064, 4.027], [9.698, 6.632, 4.505], [7.061, 5.402, 10.116], [3.404, 9.491, 2.983], [2.868, 8.35, 6.635], [7.42, 9.311, 8.605], [8.505, 7.673, 0.186], [0.634, 7.525, 9.942], [5.81, 7.119, 7.135], [1.685, 3.634, 1.827], [6.641, 5.824, 4.794], [9.645, 5.125, 0.841], [6.249, 4.649, 7.083], [9.642, 1.358, 4.495], [10.13, 3.606, 9.184], [7.653, 3.365, 8.793], [1.285, 0.626, 7.622], [9.2, 10.013, 2.285], [6.022, 3.537, 3.407], [1.682, 2.2, 9.56], [0.633, 7.812, 7.497], [6.643, 8.458, 1.971], [3.443, 6.783, 8.571], [8.153, 7.608, 6.74], [7.463, 0.555, 0.59], [7.789, 8.475, 4.215], [5.387, 1.783, 9.283], [1.722, 5.152, 9.899], [4.567, 1.884, 5.128], [7.353, 0.126, 6.186], [1.66, 0.013, 1.035], [5.278, 9.522, 5.523], [9.98, 2.219, 1.246]], "Ti": [[1.229, 9.44, 6.49], [6.436, 8.91, 7.017], [4.626, 8.372, 1.768], [9.255, 0.574, 0.793], [8.776, 4.803, 9.571]]}}, "structure_relaxed_by_dft": {"cubic_cell_side_angstrom": 10.351, "positions_angstrom": {"Al": [[1.66, 8.574, 0.64], [0.895, 3.607, 0.243], [4.74, 5.749, 7.665], [0.995, 6.218, 8.476], [9.927, 6.854, 0.861], [3.37, 3.5, 2.351], [7.578, 9.675, 2.817], [1.466, 0.44, 9.486], [0.758, 7.436, 3.757], [6.955, 6.931, 0.73], [9.348, 4.92, 4.69], [9.153, 8.242, 5.357], [5.932, 2.019, 2.402], [3.463, 8.488, 8.258], [8.967, 0.86, 6.026], [6.664, 7.129, 3.571], [7.333, 4.286, 2.474], [7.807, 3.355, 7.013], [6.061, 0.879, 5.214], [2.894, 0.607, 2.179], [2.829, 1.621, 5.03], [7.221, 6.048, 6.449]], "Hf": [[5.938, 3.583, 9.864], [5.943, 0.003, 9.757], [2.206, 4.943, 5.389], [5.341, 3.906, 5.213], [0.875, 2.751, 7.676], [3.641, 8.563, 4.777], [3.542, 5.822, 0.083], [0.142, 2.57, 3.21], [9.296, 8.351, 8.605]], "O": [[6.556, 0.691, 3.421], [8.775, 3.917, 3.355], [2.03, 1.629, 3.421], [6.828, 2.519, 5.794], [4.501, 4.654, 9.014], [2.255, 6.805, 4.42], [9.438, 6.143, 8.584], [0.582, 4.173, 4.441], [2.153, 2.82, 6.096], [9.602, 9.658, 6.673], [6.903, 3.038, 1.244], [4.622, 9.924, 0.821], [2.419, 9.289, 9.374], [7.208, 6.023, 2.26], [0.438, 8.827, 4.779], [2.512, 10.29, 5.359], [4.913, 7.509, 3.52], [8.591, 4.8, 6.264], [4.376, 4.387, 1.183], [1.263, 4.934, 7.223], [4.006, 5.203, 6.192], [0.545, 7.693, 2.052], [5.236, 7.162, 0.357], [10.049, 10.11, 9.649], [4.184, 1.882, 2.06], [9.335, 2.275, 7.009], [2.981, 7.517, 1.167], [4.975, 9.377, 8.203], [3.505, 4.043, 4.025], [9.684, 6.631, 4.495], [7.045, 5.402, 10.085], [3.402, 9.478, 2.992], [2.868, 8.346, 6.634], [7.419, 9.324, 8.615], [8.489, 7.667, 0.184], [0.618, 7.527, 9.926], [5.806, 7.107, 7.146], [1.693, 3.63, 1.823], [6.639, 5.821, 4.786], [9.647, 5.115, 0.842], [6.248, 4.64, 7.079], [9.644, 1.356, 4.493], [10.12, 3.599, 9.173], [7.649, 3.349, 8.785], [1.271, 0.642, 7.627], [9.221, 9.997, 2.272], [6.027, 3.513, 3.39], [1.696, 2.215, 9.564], [0.629, 7.814, 7.491], [6.62, 8.436, 1.951], [3.434, 6.775, 8.565], [8.142, 7.613, 6.723], [7.386, 0.518, 0.724], [7.784, 8.48, 4.174], [5.401, 1.769, 9.284], [1.708, 5.167, 9.895], [4.568, 1.864, 5.128], [7.345, 0.128, 6.203], [1.661, 0.023, 1.036], [5.28, 9.493, 5.527], [9.945, 2.219, 1.25]], "Ti": [[1.225, 9.445, 6.48], [6.423, 8.907, 7.026], [4.603, 8.356, 1.769], [9.215, 0.581, 0.792], [8.763, 4.787, 9.564]]}}, "run_times": ["melt and quench on the learned potential PET-MAD-S 1.6 (with VASP's single points, to correct its pressure), 6 runs (97 to 100 atoms): 3,604 to 5,855 s each on 4 vCPUs (AMD EPYC, Intel Xeon).", "r²SCAN+rVV10 relaxation in VASP, 6 runs (97 to 100 atoms): 170 to 508 s each on 16 vCPUs (AMD EPYC, Intel Xeon).", "r²SCAN response to a field in VASP, 4 runs (97 to 100 atoms): 574 to 1,824 s each on 16 vCPUs (AMD EPYC).", "r²SCAN+rVV10 force constants in VASP, 4 runs (97 to 100 atoms): 441 to 916 s each on 16 vCPUs (AMD EPYC).", "r²SCAN+rVV10 elastic constants in VASP, 6 runs (97 to 100 atoms): 634 to 1,099 s each on 16 vCPUs (AMD EPYC).", "HSE06 levels in VASP, 4 runs (97 to 100 atoms): 138 to 245 s each on 16 vCPUs (AMD EPYC, Intel Xeon).", "r²SCAN optical spectrum in VASP, 4 runs (97 to 100 atoms): 327 to 1,031 s each on 16 vCPUs (AMD EPYC)."]}